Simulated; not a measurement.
{"formula": "C18H10S2", "space_group": "P2_1/c", "property": "relaxed structure and formation energy", "method": {"name": "r²SCAN+rVV10", "program": "dft", "known_error": "On molecular and organic crystals with hydrogen in our tests, none with a Hubbard U, it put 14 formation energies 0.1 eV per atom below their measured enthalpies, and made volumes 5% too small, on average. Its competing phases and elements may have used any of our builds. Put on one zero, their energies agreed within 0.13 meV per atom in nine of ten, but about one magnetic run in fifty ended in another state."}, "notes": ["A learned potential took the relaxation's first steps, and DFT finished it. No distortion of lower symmetry was looked for, except any that an order of spins or orbitals brings, so the crystal may be unstable against one.", "The hull is built from a list of measured and predicted phases of these elements, in the same method. Most of those were relaxed by a learned potential and then loosely by DFT, which in a few left the potential's cell as it was.", "The formation energy leaves out zero-point energy, which matters with so much hydrogen.", "The cohesive energy is relative to free atoms, and not to free molecules.", "An organic compound can lie far above the hull and still keep, since its bonds change only over high barriers.", "The groups are judged by their atoms' distances, and leave out bonds to metals.", "A label such as C1 counts that element's sites, in the structure's order.", "The formation energy is relative to graphite, H₂ molecules and orthorhombic S₈.", "Our list of phases has no other structure of this formula, so none was compared.", "In a crystal of molecules, the gap in r²SCAN+rVV10 was typically 35 to 45% narrower than by G₀W₀ in our tests."], "values": {"formation_energy_eV_per_atom": 0.035, "energy_above_hull_meV_per_atom": 143, "cohesive_energy_eV_per_atom": 5.57, "band_gap_eV": 2.52, "gap_is_direct": false, "least_direct_gap_eV": 2.69, "density_g_per_cm3": 1.6, "volume_Å3_per_atom": 10.05, "magnetic_order": "none", "covalent_groups_of_non_metals_per_formula_unit": {"C18H10S2": 1}, "dimensions_of_bonding": 0, "is_polar": false, "nearest_neighbours_Å": {"C–H": 1.08, "C–C": 1.39, "C–S": 1.74}, "neighbours": {"C1, C4, C6, C8 and C9": "1 H at 1.08 to 1.09 Å and 2 C at 1.39 to 1.40 Å (C–C–C 118 to 121°)", "C2 and C5": "3 C at 1.39 to 1.44 Å", "C3 and C7": "2 C at 1.39 to 1.42 Å (121 to 122° apart) and 1 S at 1.74 to 1.75 Å", "H1, H2, H3, H4 and H5": "1 C at 1.08 to 1.09 Å", "S": "2 C at 1.74 and 1.75 Å (92° apart)"}, "lowest_mixture_of_other_formulas": [{"formula": "C", "share_of_atoms": 0.517}, {"formula": "CH4", "space_group": "I-43m", "share_of_atoms": 0.417, "formation_energy_eV_per_atom": -0.258, "structure_is_from": "the Materials Project"}, {"formula": "S", "share_of_atoms": 0.067}], "energy_above_that_mixture_meV_per_atom": 143}, "measured": ["Measured at 150 K: a = 10.858 Å, b = 3.941 Å, c = 15.241 Å and β = 103.60° (Ebata et al., Organic letters, 2007; COD 1505552). The relaxed volume is 4.9% smaller. In the measured cell, the relaxed fractional coordinates put every atom but H within 0.04 Å of its measured place, and every H within 0.18 Å. A measured place of H is often rough, above all where it was found with X-rays, which hardly see H and put it too near the atom that it is bonded to.", "Measured: volume 10.55 Å³/atom (120 K, diffraction)."], "structure": {"cell": {"a": 10.686, "b": 3.864, "c": 15.07, "beta": 104.31}, "sites": [["C", "4e", 0.0481, 0.1557, 0.0873], ["C", "4e", 0.0783, 0.5322, 0.4386], ["C", "4e", 0.1246, 0.1223, 0.0259], ["C", "4e", 0.1677, 0.6743, 0.3], ["C", "4e", 0.1756, 0.5395, 0.3872], ["C", "4e", 0.274, 0.6564, 0.2629], ["C", "4e", 0.2927, 0.1106, 0.9362], ["C", "4e", 0.3888, 0.5036, 0.3121], ["C", "4e", 0.3993, 0.1309, 0.899], ["H", "4e", 0.0851, 0.2232, 0.6535], ["H", "4e", 0.0789, 0.705, 0.7618], ["H", "4e", 0.2686, 0.7359, 0.6955], ["H", "4e", 0.4715, 0.0086, 0.7826], ["H", "4e", 0.4887, 0.2491, 0.9366], ["S", "4e", 0.2851, 0.2437, 0.5443]], "relaxed_in": "r²SCAN+rVV10", "before_relaxation": {"source": "a measured one from the Crystallography Open Database", "space_group": "P2_1/c", "cell": {"a": 10.858, "b": 3.941, "c": 15.241, "beta": 103.6}, "sites": [["C", "4e", 0.0464, 0.1587, 0.0859], ["C", "4e", 0.078, 0.5337, 0.4388], ["C", "4e", 0.1242, 0.1227, 0.0249], ["C", "4e", 0.1687, 0.6766, 0.3008], ["C", "4e", 0.1765, 0.5406, 0.3876], ["C", "4e", 0.2754, 0.6591, 0.2637], ["C", "4e", 0.2913, 0.1091, 0.9353], ["C", "4e", 0.3873, 0.5055, 0.3121], ["C", "4e", 0.3981, 0.1293, 0.898], ["H", "4e", 0.0775, 0.2351, 0.6428], ["H", "4e", 0.0921, 0.722, 0.7679], ["H", "4e", 0.2716, 0.7479, 0.7057], ["H", "4e", 0.4581, 0.0058, 0.7855], ["H", "4e", 0.4744, 0.2327, 0.9301], ["S", "4e", 0.2829, 0.2435, 0.5425]]}}, "notes_on_the_results": {"notes": ["The strongest bonds, judged by their lengths, form separate C₁₈H₁₀S₂ groups, and the shortest contact between those is H–H at 2.32 Å. Between atoms other than H it is C–C at 3.42 Å.", "No moments survive from a start with parallel spins.", "The band gap is indirect, from the zone-boundary point k = (0.5, 0, 0) to the zone-boundary point k = (0.5, 0.5, 0). The least direct gap lies at a point near k = (0.17, 0.43, 0.33). Here k is in the reciprocal axes of the conventional cell."]}, "run_times": {"relaxation_and_ground_state": ["The learned potential PET-MAD, first guess at the structure, which DFT may not use (60 atoms): 15 s on 4 vCPUs (Intel Xeon).", "r²SCAN+rVV10 single point (60 atoms, 16 k-points, spin-polarised): 21 s on 16 vCPUs (Intel Xeon).", "r²SCAN+rVV10 relaxation, 3 runs (60 atoms): from 13 s (18 k-points, 2 steps) to 32 s (16 k-points, 12 steps) on 16 vCPUs (Intel Xeon), summing to 76 s.", "r²SCAN+rVV10 single point with band energies, 3 runs (60 atoms, 18 k-points): from 15 s (bands at 17 k-points) to 21 s (bands at 68 k-points) on 16 vCPUs (Intel Xeon), summing to 56 s.", "Together these used 42 vCPU-minutes."]}}